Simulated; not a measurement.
{"material": "amorphous Al₇₆Ti₂₄ oxide", "family": "silicate glasses and oxynitrides", "design": {"base": "Al", "second": "Ti", "second_percent": 24, "third": null, "third_percent": 0, "fourth": null, "fourth_percent": 0, "nitrogen": 0}, "nominal_atomic_percent": {"Al": 29.01, "O": 61.83, "Ti": 9.16}, "method": "One cell of this glass, which learned potentials quenched from the melt and DFT then relaxed. One cell's values scatter about the glass's. Springs kept the hot anions from pairing. So fast a quench leaves more disorder than a real glass has, and the composition may really crystallise or unmix. VASP then calculated the cells in r²SCAN+rVV10 at one k-point, without spin. A learned potential proposes how the ions follow a strain or a field, and directions in which it slides are pinned. That can leave one cell's modulus a fifth too high. The moduli are Voigt's averages, an upper bound. Neighbours are counted within 1.32 times the cation's usual distance to its three nearest anions, and their means are over the cations. The mean bond length averages each kind of bond's median. The formation energy is from the elements' crystals and molecules, with no correction. The electrons' responses are plain r²SCAN's. The spectrum is of independent electrons on a finer mesh, with the empty bands raised by HSE06's shift. Tauc's line is fitted where α is 30,000 to 200,000 per cm, and no gap is given where it ends well below the cells' lowest transitions. The index is at 633 nm, from ε∞ in a finite field, with that spectrum's dispersion.", "check_against_measurements": {"summary": "Against measurements on dense films and bulk glasses of oxides and oxynitrides, this method's mean error, and its root-mean-square error in a change, were: density 1% low and 5% (45 cases); Young's modulus 18% low and 21% (29 cases); index 1% high and 3% (34 cases); dielectric constant κ 3% low and 37% (76 cases); Tauc gap 13% low and 23% (31 cases, and 1 with no value). Over amorphous materials of all sorts, they were 1% high and 2% for 50 bond lengths, and 1% high and 13% for 53 coordination numbers. No formation energy or thermal conductivity was compared.", "properties": {"density": {"bar": "met", "least_change_taken_as_resolved": "12%"}, "Young's modulus": {"bar": "missed, with an error in a change of 21% (23% among films), against a bar of 11% and 64% for predicting no change", "least_change_taken_as_resolved": "26%"}, "refractive index": {"bar": "missed, with an error in a change of 4.1% among films, against a bar of 3.5% and 19% for predicting no change", "least_change_taken_as_resolved": "7%"}, "dielectric constant κ": {"bar": "missed, with an error in a change of 37% (45% among films), against a bar of 15% and 90% for predicting no change", "least_change_taken_as_resolved": "45%"}, "Tauc gap": {"bar": "missed, with an error in a change of 23%, against a bar of 9% and 39% for predicting no change", "least_change_taken_as_resolved": "26%"}, "mean bond length": {"bar": "missed, with an error in a change of 2.7% among films, against a bar of 2% and 22% for predicting no change", "least_change_taken_as_resolved": "4%"}, "mean coordination number": {"bar": "missed, with an error in a change of 13% (15% among films), against a bar of 10% and 69% for predicting no change", "least_change_taken_as_resolved": "17%"}}}, "atoms_in_the_cell": {"Al": 28, "O": 60, "Ti": 9}, "density_g_per_cm3": 3.299, "youngs_modulus_gpa": 156.408, "mean_coordination": 4.946, "mean_bond_length_angstrom": 1.855, "formation_energy_ev_per_atom": -3.248, "bulk_modulus_gpa": 120.997, "shear_modulus_gpa": 60.88, "failures": [], "structure_from_the_learned_potential": {"cubic_cell_side_angstrom": 10.255, "positions_angstrom": {"Al": [[4.434, 0.806, 5.108], [6.528, 1.52, 8.451], [0.921, 7.611, 4.741], [1.598, 4.238, 1.761], [8.006, 7.509, 8.425], [10.191, 6.221, 10.125], [2.911, 5.33, 9.576], [8.688, 2.033, 0.587], [1.116, 4.209, 7.898], [2.855, 2.243, 3.023], [1.182, 9.917, 2.549], [4.327, 7.429, 4.631], [10.149, 9.478, 7.072], [0.886, 4.522, 4.719], [9.487, 2.071, 3.588], [4.241, 9.602, 2.398], [5.243, 4.609, 3.669], [8.039, 4.273, 1.84], [8.112, 4.49, 8.83], [4.556, 7.159, 8.461], [7.645, 1.062, 5.666], [4.052, 6.523, 1.603], [1.558, 1.477, 0.068], [3.415, 5.409, 6.235], [3.402, 2.355, 7.926], [9.9, 6.899, 2.497], [4.144, 10.104, 9.356], [6.372, 6.096, 6.699]], "O": [[9.641, 8.273, 8.278], [1.485, 9.978, 6.334], [7.9, 3.732, 0.161], [4.28, 9.247, 5.161], [5.202, 0.449, 3.414], [8.577, 7.917, 3.408], [0.27, 6.057, 4.104], [6.493, 8.639, 1.779], [5.863, 1.858, 5.334], [6.726, 1.504, 1.328], [5.533, 5.841, 2.305], [9.877, 8.417, 5.629], [0.302, 5.378, 1.419], [6.276, 7.436, 4.371], [4.658, 9.812, 0.73], [8.065, 1.46, 9.251], [7.822, 8.78, 9.738], [5.871, 0.027, 8.979], [6.277, 7.119, 8.331], [8.727, 0.186, 1.01], [3.845, 0.748, 6.871], [7.324, 9.619, 5.905], [6.119, 4.755, 5.348], [2.54, 3.641, 8.911], [6.828, 3.774, 3.019], [3.922, 7.886, 2.806], [7.94, 6.912, 6.559], [3.573, 5.77, 8.006], [6.77, 4.625, 7.712], [2.789, 1.656, 4.777], [9.472, 0.826, 6.357], [1.869, 3.827, 3.443], [7.924, 1.418, 3.967], [2.468, 7.601, 5.576], [1.0, 10.164, 0.8], [9.227, 2.924, 2.11], [2.058, 2.547, 1.396], [3.967, 3.625, 6.489], [1.179, 5.665, 9.077], [5.185, 2.574, 8.328], [2.808, 0.342, 2.642], [0.931, 8.259, 3.084], [8.645, 6.074, 9.301], [9.564, 3.816, 7.98], [2.948, 5.173, 1.161], [0.029, 2.295, 9.919], [0.431, 0.815, 3.685], [1.619, 4.918, 6.281], [0.15, 0.231, 8.606], [4.774, 6.876, 6.358], [8.277, 5.969, 2.086], [10.17, 3.023, 4.929], [2.936, 1.105, 9.264], [1.294, 2.368, 7.181], [7.484, 2.131, 7.068], [4.063, 6.843, 10.146], [4.509, 2.997, 3.124], [3.873, 5.622, 4.407], [3.655, 8.717, 8.324], [10.061, 7.745, 0.759]], "Ti": [[9.531, 1.878, 8.084], [1.121, 1.482, 5.572], [9.711, 9.342, 10.084], [3.136, 9.198, 6.597], [6.251, 1.953, 3.011], [5.797, 3.369, 6.557], [6.784, 9.902, 0.493], [8.016, 8.154, 5.193], [6.924, 7.173, 2.674]]}}, "structure_relaxed_by_dft": {"cubic_cell_side_angstrom": 10.26, "positions_angstrom": {"Al": [[4.432, 0.8, 5.116], [6.538, 1.528, 8.447], [0.917, 7.616, 4.741], [1.613, 4.25, 1.768], [8.02, 7.506, 8.434], [10.204, 6.229, 10.134], [2.927, 5.335, 9.58], [8.71, 2.039, 0.581], [1.117, 4.22, 7.904], [2.854, 2.246, 3.024], [1.179, 9.922, 2.545], [4.338, 7.437, 4.634], [10.15, 9.475, 7.073], [0.884, 4.52, 4.727], [9.487, 2.069, 3.59], [4.236, 9.611, 2.4], [5.244, 4.612, 3.672], [8.027, 4.269, 1.848], [8.111, 4.494, 8.842], [4.566, 7.166, 8.461], [7.645, 1.056, 5.668], [4.065, 6.529, 1.6], [1.564, 1.488, 0.073], [3.418, 5.411, 6.238], [3.388, 2.355, 7.924], [9.91, 6.895, 2.499], [4.145, 10.11, 9.364], [6.376, 6.099, 6.708]], "O": [[9.672, 8.252, 8.281], [1.483, 9.983, 6.349], [7.899, 3.737, 0.168], [4.278, 9.25, 5.166], [5.201, 0.44, 3.424], [8.582, 7.916, 3.411], [0.266, 6.059, 4.114], [6.513, 8.643, 1.77], [5.863, 1.845, 5.353], [6.703, 1.499, 1.332], [5.54, 5.843, 2.315], [9.879, 8.425, 5.629], [0.316, 5.39, 1.424], [6.281, 7.457, 4.372], [4.657, 9.804, 0.731], [8.067, 1.494, 9.252], [7.843, 8.809, 9.716], [5.873, 0.048, 8.994], [6.29, 7.111, 8.342], [8.72, 0.199, 0.999], [3.833, 0.74, 6.874], [7.328, 9.62, 5.93], [6.121, 4.763, 5.354], [2.543, 3.644, 8.914], [6.828, 3.768, 3.036], [3.932, 7.891, 2.809], [7.95, 6.912, 6.563], [3.584, 5.774, 8.006], [6.77, 4.622, 7.72], [2.791, 1.646, 4.771], [9.478, 0.829, 6.353], [1.874, 3.831, 3.452], [7.924, 1.416, 3.973], [2.464, 7.614, 5.58], [0.984, 10.184, 0.797], [9.227, 2.925, 2.11], [2.055, 2.554, 1.4], [3.966, 3.624, 6.483], [1.186, 5.67, 9.085], [5.183, 2.563, 8.304], [2.802, 0.345, 2.631], [0.928, 8.265, 3.086], [8.658, 6.072, 9.311], [9.569, 3.822, 7.987], [2.964, 5.173, 1.161], [0.035, 2.294, 9.908], [0.431, 0.814, 3.688], [1.62, 4.922, 6.285], [0.111, 0.229, 8.597], [4.784, 6.893, 6.365], [8.283, 5.96, 2.103], [10.179, 3.019, 4.929], [2.934, 1.105, 9.271], [1.301, 2.371, 7.179], [7.505, 2.141, 7.064], [4.079, 6.845, 10.149], [4.511, 2.993, 3.134], [3.881, 5.632, 4.417], [3.666, 8.725, 8.33], [10.055, 7.75, 0.762]], "Ti": [[9.53, 1.89, 8.076], [1.125, 1.47, 5.573], [9.719, 9.348, 10.074], [3.137, 9.193, 6.602], [6.246, 1.949, 3.015], [5.798, 3.371, 6.561], [6.789, 9.918, 0.494], [8.014, 8.155, 5.197], [6.939, 7.179, 2.676]]}}, "run_times": ["melt and quench on the learned potential PET-MAD-S 1.6 (with VASP's single points, to correct its pressure), 6 runs (97 to 102 atoms): 4,474 to 6,767 s each on 4 vCPUs (AMD EPYC).", "r²SCAN+rVV10 relaxation in VASP, 6 runs (97 to 102 atoms): 310 to 1,076 s each on 16 vCPUs (AMD EPYC).", "r²SCAN response to a field in VASP, 4 runs (97 to 102 atoms): 713 to 1,248 s each on 16 vCPUs (AMD EPYC).", "r²SCAN+rVV10 force constants in VASP, 4 runs (97 to 102 atoms): 474 to 1,117 s each on 16 vCPUs (AMD EPYC, Intel Xeon).", "r²SCAN+rVV10 elastic constants in VASP, 6 runs (97 to 102 atoms): 678 to 1,417 s each on 16 vCPUs (AMD EPYC).", "HSE06 levels in VASP, 4 runs (97 to 102 atoms): 96 to 188 s each on 16 vCPUs (AMD EPYC, Intel Xeon).", "r²SCAN optical spectrum in VASP, 4 runs (97 to 102 atoms): 325 to 619 s each on 16 vCPUs (AMD EPYC)."]}